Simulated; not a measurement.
{"formula": "LaIrGa5", "space_group": "P4/mmm", "property": "Mössbauer parameters", "of": {"nucleus": "193Ir"}, "method": {"name": "r²SCAN", "program": "dft", "known_error": "These runs use's own PAW data, which differ from the ground state's."}, "notes": ["Spin–orbit coupling is left out, which can move the gradients at and beside Ir. In our tests it moved some heavy elements' by next to nothing, and Bi's in Bi₂Se₃ by over half."], "values": {"sites": {"Ir": {"isomer_shift_mm_per_s": 0.01, "quadrupole_splitting_mm_per_s": 0.32, "Vzz_1e21_V_per_m2": 2.08, "asymmetry": 0, "Vzz_axis": "along c"}}}, "structure": {"cell": {"a": 4.408, "c": 7.024}, "sites": [["La", "1a", 0, 0, 0], ["Ir", "1b", 0, 0, 0.5], ["Ga", "1c", 0.5, 0.5, 0], ["Ga", "4i", 0, 0.5, 0.3122]], "relaxed_in": "r²SCAN", "starting_structure": "a calculated one from the Alexandria database"}, "ground_state": {"method": "r²SCAN", "program": "dft", "energy_above_hull_meV_per_atom": 64, "magnetic_order": "none"}, "notes_on_the_results": {"notes": ["The parameters are for atoms at rest. Velocities are for the γ ray of 73 keV. The splitting has the sign of eQVzz, for the ground level's tabulated quadrupole moment Q of +751 mb (Stone, IAEA, INDC(NDS)-0833, 2021).", "By Löwdin's projections in the DFT code, Ir's d orbitals hold 8.08 electrons, and dxy + dx²−y² − (dxz + dyz)/2 − dz² is −0.07, with z along the axis of Vzz. These counts move charge from anions to cations, so they compare only between sites with like neighbours, and to about 0.03 electron. A positive imbalance makes Vzz more positive, but uneven p orbitals, which aren't counted, often outweigh it.", "The isomer shift is against Ir metal, from the density at the nucleus by a straight line that is fitted to the measured shifts of 7 sites. So few sites make the known error itself unsure, and five of them are complex ions, which we calculated in salts of our own choice."]}, "run_times": {"this_property": ["r²SCAN single point with electric field gradients (7 atoms, 2,704 k-points): 40 s on 4 vCPUs (Intel Xeon).", "r²SCAN single point with electric field gradients on a coarser k-mesh as a check (7 atoms, 1,400 k-points): 38 s on 4 vCPUs (Intel Xeon).", "r²SCAN single point (7 atoms, 640 k-points): 15 s on 4 vCPUs (AMD EPYC).", "Together these used 6.2 vCPU-minutes."]}}